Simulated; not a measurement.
{"formula": "OsAs2", "space_group": "Pnnm", "property": "relaxed structure and ground state", "method": {"name": "SCAN", "program": "VASP 6.6.1", "in_general": "The crystal is relaxed with density functional theory in VASP, a plane-wave PAW code, using SCAN, a meta-GGA functional, with spin. DFT starts from a learned potential's guess (PET-MAD or PET-OMat) where that lies near the starting structure, and from the starting structure too where the guess goes far. A few collinear magnetic orders are tried wherever a moment survives, and the relaxation keeps the starting symmetry unless such an order lowers it. All this is at 0 K, for perfectly ordered crystals, without zero-point energy, spin–orbit coupling, a Hubbard U or long-range dispersion forces. VASP gives the energies, forces and stresses, and our own optimiser moves the atoms and the cell, with the stress corrected for the finite cutoff."}, "structure": {"cell": {"a": 5.395, "b": 6.178, "c": 3.02}, "sites": [["Os", "2a", 0, 0, 0], ["As", "4g", 0.1717, 0.3656, 0]], "relaxed_in": "SCAN", "starting_structure": "a measured one from the Crystallography Open Database", "before_relaxation": {"space_group": "Pnnm", "cell": {"a": 5.412, "b": 6.19, "c": 3.013}, "sites": [["Os", "2a", 0, 0, 0], ["As", "4g", 0.1701, 0.3671, 0]]}}, "values": {"volume_Å3_per_atom": 16.77, "density_g_per_cm3": 11.22, "formation_energy_eV_per_atom": -0.282, "band_gap_eV": 0.86, "least_direct_gap_eV": 1.14, "magnetic_order": "none"}, "measured": ["Measured at an unlisted temperature: a = 5.412 Å, b = 6.190 Å and c = 3.013 Å (Acta Chemica Scandinavica A 31, 253, 1977; COD 9009917). The relaxed volume is 0.3% smaller. In the measured cell, the relaxed fractional coordinates put every atom within 0.02 Å of its measured place."], "notes_on_the_results": {"notes": ["Relaxed OsAs₂: space group Pnnm, 6 atoms in the primitive cell, 16.77 Å³ per atom, 11.22 g/cm³", "Neighbours: Os has 6 As (2 at 2.44 and 4 at 2.47 Å) and 2 Os at 3.02 Å [OsAs₆ octahedron, angles 75 to 105°]. As has 3 Os (1 at 2.44 and 2 at 2.47 Å) and 1 As at 2.49 Å.", "Formation energy: −0.282 eV per atom, from hcp Os (space group P6_3/mmc) and grey As (space group R-3m).", "Magnetism: no moments survive from a start with parallel spins.", "Band gap (SCAN): 0.86 eV, indirect, from a point near k = (0, 0.4, 0.19) to a point near k = (0.49, 0.5, 0.28). The least direct gap is 1.14 eV, at a point near k = (0.01, 0.26, 0.22). Here k is in the reciprocal axes of the conventional cell."]}, "run_times": {"this_calculation": ["The learned potential PET-MAD, first guess at the structure, which DFT may not use (6 atoms): 12 s on 4 vCPUs (AMD EPYC).", "VASP, SCAN single point, 2 runs (6 atoms): 1.8 min (54 k-points, spin-polarised, light settings) and 2.4 min (200 k-points) on 4 vCPUs (AMD EPYC).", "The learned potential PET-OMat, finite-difference Hessian to precondition DFT's relaxation (6 atoms): 9 s on 4 vCPUs (AMD EPYC).", "VASP, SCAN relaxation (6 atoms, 54 k-points, 4 steps): 3.6 min on 4 vCPUs (AMD EPYC).", "VASP, SCAN single point with band energies (6 atoms, 200 k-points, bands at 331 k-points): 11 min on 16 vCPUs (AMD EPYC).", "Together these used 3.5 vCPU-hours."]}}